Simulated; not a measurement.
{"formula": "Hf3PdZn2", "space_group": "P4mm", "property": "Bader charges", "method": {"name": "r²SCAN, with Bader's analysis of the density", "program": "our DFT code", "known_error": "In our tests on over 100 crystals, our DFT code's and VASP's mean charges of an element differed by 0.01 e in the median, and by about 0.3 e at most, in perchlorates, where our DFT code's match a calculation with all the electrons."}, "notes": ["Sites are numbered by element in the order of the structure's list, and are given only where an element's atoms differ by 0.05 e or more.", "A Bader charge is not an oxidation state: in a salt it's usually smaller, and in an alloy it also counts how the atoms share the space.", "Our own script averages the atoms' charges, and gives any maximum of the density on a bond between two like atoms of a non-metal or metalloid to those atoms.", "Electrons between the atoms, as in an electride, count as an atom's unless the density has a maximum there.", "The values leave out spin–orbit coupling."], "structure": {"cell": {"a": 3.332, "c": 9.736}, "sites": [["Hf", "1a", 0, 0, 0], ["Hf", "1a", 0, 0, 0.3378], ["Hf", "1b", 0.5, 0.5, 0.5384], ["Pd", "1b", 0.5, 0.5, 0.8452], ["Zn", "1a", 0, 0, 0.7055], ["Zn", "1b", 0.5, 0.5, 0.1658]], "relaxed_in": "r²SCAN", "starting_structure": "a calculated one from the Open Quantum Materials Database"}, "values": {"mean_charges_e": {"Hf": 1.01, "Pd": -1.19, "Zn": -0.77}, "charges_of_unlike_sites_e": {"Hf1": 1.48, "Hf2": 0.83, "Hf3": 0.71, "Zn1": -0.41, "Zn2": -1.13}, "mean_basin_volumes_Å3": {"Hf": 17.0, "Pd": 20.1, "Zn": 17.8}, "electrons_outside_the_atoms_per_formula_unit": 0.3}, "ground_state": {"method": "r²SCAN", "program": "our DFT code", "energy_above_hull_meV_per_atom": 19, "magnetic_order": "none"}, "notes_on_the_results": {"notes": ["The density has maxima away from the nuclei, whose 0.30 electrons per formula unit belong to no atom."]}, "run_times": {"this_property": ["Our DFT code, r²SCAN single point with Bader charges (6 atoms, 864 k-points): 51 s on 4 vCPUs (AMD EPYC)."]}}